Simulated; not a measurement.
{"property": "XPS core-level shifts at a defect", "host": "hafnon, HfSiO₄", "formula": "HfSiO4", "space_group": "I4_1/amd", "defect": "Sc on a site of Hf", "symbol": "Sc_Hf(-1)", "charge": -1, "series": ["Core-level shifts of the host's atoms around a guest on a site of Hf in hafnon, HfSiO₄"], "method": "Every value is calculated by DFT, and not measured, in the plane-wave PAW program VASP 6.6.1. The cell has 180 sites, on a lattice from r²SCAN in our DFT code, with one mean-value k-point, a cutoff of 410 eV and the PAW files Hf_sv_GW, O, Sc_sv and Si_GW. The start is the lowest state of this charge in an earlier search of many sites, shapes and spins, in r²SCAN and HSE06. Its relaxation is in the meta-GGA r²SCAN, as a closed shell. That state's bonds, charges and core levels are used to choose at most three atoms, within 5.5 Å of the defect. On that structure, r²SCAN, the screened hybrid HSE06 and the GGA PBEsol give each one's binding energy as the difference of two total energies (ΔSCF), without and with a whole core hole. Its electron leaves the cell, the valence electrons relax, and the atoms and the other core electrons are held. The hole has no spin, and there is no spin–orbit coupling. Such an energy holds a constant of the PAW file, so only its shift is given, from a reference in the same supercell. Our own code aligns each cell with the perfect one by its far atoms' core levels, and takes out the potential of a charged defect's images, as Kumagai and Oba's point charges (Phys. Rev. B 89, 195205) in the crystal's calculated static permittivity. Bader charges are from critic2, with the smooth valence density summed in the whole density's basins, so they can differ from all-electron ones. The warm-ups start from neutral atoms' density, which in a charged cell draws a harmless warning from VASP's mixer (BRMIX).", "definitions": "A positive shift is to a higher binding energy. It's that between two peaks of one sample, with one Fermi level, in the limit of few defects. A defect that moves the Fermi level also moves all the peaks together, which isn't counted. A charged defect's own potential is counted, with no screening by free carriers or by a nearby defect of the other sign. The initial-state part is from the Kohn–Sham core level in the ground state, and the screening part is the rest, which is negative where the electrons screen the hole better than at the reference. The final state is the one that an SCF with a closed shell reached, and there are no satellites, widths or intensities. Few atoms lie beside a dilute defect, so a shift doesn't show that its peak could be seen. A small v is a vacancy.", "lab_check": "This method missed its lab check, whose mark was a mean miss of 25%. On 36 shifts of a host's atom with one or two known bonds changed, r²SCAN's mean miss was 0.63 eV, or 56% of the measured shifts' mean size (59% in HSE06 and 52% in PBEsol). Of the 34 that were measured at 0.3 eV or more, it gave 33 the right sign and 1 almost no shift, but it gave the smaller shift of Si–H in silicon the wrong sign. All are lines of O, C, Si, Ge or As, so no metal's line was checked, and none was measured at a lone defect in a bulk crystal. They are of the same bond at a surface, at an interface or in a film, where its strain, screening and charge differ. Our shift was too large in 13 of the 14 where our defect was charged (mostly O–H), and too small in 15 of the 22 where it was neutral. On 6 shifts between two forms of a guest, mostly in heavily doped or implanted samples, r²SCAN's mean miss was 2.55 eV (89%), with every sign right. Most of that miss is from two shifts in SiO₂ between forms of opposite charge, which it made about 2.5 times too large.", "known_error": "In our tests in r²SCAN, a cell about twice as large moved 35 shifts at 16 charged defects by a mean 0.02 eV (1.5% of their mean size) and at most 0.08, and 12 shifts at 6 neutral ones by a mean 0.04 eV (6%) and at most 0.15, at a deep defect in silicon. A cutoff of 600 eV with harder PAW files for the light elements moved 20 shifts by a mean 0.01 eV (0.7%). Like atoms' core levels in the perfect cells differ by up to 0.04 eV, and mostly by under 0.01, so a shift of under 0.1 eV means little. Searching 47 defects again, with three times the random moves, found a state that was over 0.1 eV lower at 5 of their 154 stable charges (3%), all in oxides.", "notes": ["Sc's own line isn't given, as this defect is the reference for Sc's other forms in this crystal.", "In our tests on a few gas molecules, the frozen core of this PAW file for Si made Si 2p shifts about 10% larger than all-electron ΔSCF's in PySCF with bonds to F or Cl, and about 20% with bonds to O.", "In our tests on a few gas molecules, this PAW file for Hf, with its frozen core, made Hf 4f shifts from the HfO₂ molecule's line about 0.3 eV (19%) larger than all-electron ΔSCF's in PySCF."], "lines": [{"line": "O 1s", "atom": "O2", "which": "the O whose bonds the defect changes most, or one of several such, which is on or near a site of its own, 2.1 Å from the nearest part of the defect", "neighbours_in_r²SCAN": "1 Si at 1.61 Å, 1 Sc at 2.13 Å and 1 Hf at 2.21 Å", "Bader_charge_in_r²SCAN_e": -1.49, "against": "the line of O in the perfect crystal", "shift_eV": {"r²SCAN": -0.68, "HSE06": -0.68, "PBEsol": -0.66}, "agreement_between_methods": "The three methods agree on the sign. They span 0.02 eV, or 3% of their mean size.", "parts_in_r²SCAN_eV": {"initial_state": -0.68, "screening": 0.0}, "alignment_and_images_included_in_r²SCAN_eV": -0.32, "reference_sites_in_r²SCAN": [{"neighbours": "1 Si at 1.62 Å and 2 Hf at 2.12 to 2.26 Å", "Bader_charge_e": -1.48}]}, {"line": "Si 2p", "atom": "Si11", "which": "of the Si at and around the defect, the one with the largest initial-state shift, which is on or near a site of its own, 3.0 Å from the nearest part of the defect", "neighbours_in_r²SCAN": "4 O at 1.61 to 1.63 Å", "Bader_charge_in_r²SCAN_e": 3.19, "against": "the line of Si in the perfect crystal", "shift_eV": {"r²SCAN": -0.49, "HSE06": -0.5, "PBEsol": -0.48}, "agreement_between_methods": "The three methods agree on the sign. They span 0.02 eV, or 4% of their mean size.", "parts_in_r²SCAN_eV": {"initial_state": -0.49, "screening": 0.0}, "alignment_and_images_included_in_r²SCAN_eV": -0.32, "reference_sites_in_r²SCAN": [{"neighbours": "4 O at 1.62 Å", "Bader_charge_e": 3.19}]}, {"line": "Hf 4f", "atom": "Hf15", "which": "of the Hf at and around the defect, the one with the largest initial-state shift, which is on or near a site of its own, 3.6 Å from the nearest part of the defect", "neighbours_in_r²SCAN": "8 O at 2.07 to 2.29 Å", "Bader_charge_in_r²SCAN_e": 2.73, "against": "the line of Hf in the perfect crystal", "shift_eV": {"r²SCAN": -0.36, "HSE06": -0.37, "PBEsol": -0.36}, "agreement_between_methods": "The three methods agree on the sign. They span 0.01 eV, or 3% of their mean size.", "parts_in_r²SCAN_eV": {"initial_state": -0.37, "screening": 0.01}, "alignment_and_images_included_in_r²SCAN_eV": -0.31, "reference_sites_in_r²SCAN": [{"neighbours": "8 O at 2.12 to 2.26 Å", "Bader_charge_e": 2.74}]}], "structure_in_r²SCAN": {"shape": "One Sc lies on an 8-fold site of Hf, with 8 O at 2.13 to 2.32 Å.", "largest_force_eV_per_Å": 0.02, "triplet_above_the_closed_shell_at_this_structure_and_k_point_eV": 6.06, "nearest_and_most_shifted_atoms": {"columns": "atom, x, y and z (Å from the defect's middle), Bader charge (e), and initial-state shift (eV; Hf 4f, O 1s and Si 2p) from its own site in the perfect crystal, or for one of the defect's own atoms from its reference", "rows": ["Sc1 0.000 0.000 0.000 +2.18 –", "O2 2.097 0.000 0.398 -1.49 -0.68", "O3 -2.097 0.001 0.398 -1.49 -0.68", "O4 0.000 -2.097 -0.400 -1.49 -0.68", "O5 0.000 2.097 -0.400 -1.49 -0.68", "O6 0.001 1.242 1.957 -1.49 -0.65", "O7 0.000 -1.241 1.958 -1.49 -0.65", "O8 1.241 0.000 -1.958 -1.49 -0.65", "O9 -1.242 0.000 -1.959 -1.49 -0.65", "Si10 0.000 0.000 2.984 +3.19 -0.49", "Si11 0.000 0.000 -2.984 +3.19 -0.49", "Hf12 0.000 -3.256 1.477 +2.73 -0.36", "Hf13 0.001 3.257 1.477 +2.73 -0.36", "Hf14 3.257 0.000 -1.479 +2.73 -0.37", "Hf15 -3.257 0.001 -1.479 +2.73 -0.37", "Si16 3.285 0.000 1.488 +3.18 -0.39"]}, "primitive_cell_Å": ["3.2906 3.2906 2.9854", "-3.2906 -3.2906 2.9854", "3.2906 -3.2906 -2.9854"], "supercell_matrix": [[3, 1, 1], [-1, 0, 2], [-2, -3, -2]], "nearest_image_Å": 13.7}, "run_times": ["r²SCAN relaxation in VASP, with core levels and a triplet's single point (180 atoms): 1,296 s on 16 vCPUs (AMD EPYC).", "r²SCAN relaxation of the perfect cell in VASP, with core levels (180 atoms): 632 s on 16 vCPUs (AMD EPYC).", "r²SCAN single point in VASP, and its Bader charges in critic2, 2 runs (180 atoms): 389 to 451 s each on 16 vCPUs (Intel Xeon).", "r²SCAN single points without a core hole and with each, in VASP, from a semilocal warm-up, 4 runs (180 atoms): 908 to 2,793 s each on 16 vCPUs (AMD EPYC).", "HSE06 single point without a core hole, in VASP, from a semilocal warm-up, 2 runs (180 atoms): 1,756 to 2,858 s each on 16 vCPUs (AMD EPYC).", "HSE06 single point with a core hole, in VASP, from a semilocal warm-up, 6 runs (180 atoms): 2,060 to 2,689 s each on 16 vCPUs (AMD EPYC, Intel Xeon).", "PBEsol single points without a core hole and with each, in VASP, from a semilocal warm-up, 4 runs (180 atoms): 298 to 877 s each on 16 vCPUs (AMD EPYC).", "PBEsol single point without a core hole, in VASP, from a semilocal warm-up (180 atoms): 259 s on 16 vCPUs (AMD EPYC)."]}